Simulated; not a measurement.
{"formula": "Pd8Ga", "space_group": "I4/mmm", "property": "relaxed structure and formation energy", "method": {"name": "r²SCAN", "program": "dft", "known_error": "On alloys and other crystals with few anions or none in our tests, it missed measured formation enthalpies by 0.05 eV per atom and volumes by 1.5% on average. Its competing phases and elements may have used any of our builds. Put on one zero, their energies agreed within 0.13 meV per atom in nine of ten, but about one magnetic run in fifty ended in another state."}, "notes": ["A learned potential took the relaxation's first steps, and DFT finished it. No distortion of lower symmetry was looked for, except any that an order of spins or orbitals brings, so the crystal may be unstable against one.", "The hull is built from a list of measured and predicted phases of these elements, in the same method. Most of those were relaxed by a learned potential and then loosely by DFT, which in a few left the potential's cell as it was.", "In our tests the cohesive energies of 22 transition metals missed by 0.4 eV per atom on average, and a compound carries its elements' errors in proportion.", "The states at the Fermi level are averaged over about 0.1 eV.", "A label such as Pd1 counts that element's sites, in the structure's order.", "The formation energy is relative to fcc Pd (ferromagnetic in r²SCAN, unlike the real metal; the moments lower that metal by about 10 meV per Pd atom) and α-Ga.", "Our list of phases has no other structure of this formula, so none was compared."], "structure": {"cell": {"a": 8.274, "c": 3.884}, "sites": [["Pd", "8h", 0.3362, 0.3362, 0], ["Pd", "8i", 0.3307, 0, 0], ["Ga", "2a", 0, 0, 0]], "relaxed_in": "r²SCAN", "before_relaxation": {"source": "a calculated one from the Open Quantum Materials Database", "space_group": "I4/mmm", "cell": {"a": 8.359, "c": 3.935}, "sites": [["Pd", "8h", 0.3362, 0.3362, 0], ["Pd", "8i", 0.3308, 0, 0], ["Ga", "2a", 0, 0, 0]]}}, "values": {"formation_energy_eV_per_atom": -0.222, "energy_above_hull_meV_per_atom": 12, "cohesive_energy_eV_per_atom": 4.18, "band_gap_eV": 0.0, "states_at_fermi_level_per_eV_per_atom": 1.18, "unenhanced_sommerfeld_coefficient_mJ_per_K2_per_mol_of_atoms": 2.79, "density_g_per_cm3": 11.51, "volume_Å3_per_atom": 14.77, "magnetic_order": "none", "dimensions_of_bonding": 3, "is_polar": false, "nearest_neighbours_Å": {"Pd–Pd": 2.71, "Pd–Ga": 2.73}, "neighbours": {"Pd1": "10 Pd at 2.71 to 2.80 Å and 2 Ga at 2.73 Å [cuboctahedron]", "Pd2": "1 Ga at 2.74 Å and 11 Pd at 2.74 to 2.80 Å [cuboctahedron]", "Ga": "12 Pd (8 at 2.73 and 4 at 2.74 Å) [cuboctahedron]"}, "shortest_distances_of_other_pairs_Å": {"Ga–Ga": 3.88}, "lowest_mixture_of_other_formulas": [{"formula": "Pd5Ga", "space_group": "Pnma", "share_of_atoms": 0.667, "formation_energy_eV_per_atom": -0.351, "structure_is_by_analogy": true}, {"formula": "Pd", "share_of_atoms": 0.333}], "energy_above_that_mixture_meV_per_atom": 12}, "notes_on_the_results": {"notes": ["The relaxed crystal is itself among the listed phases, one from OQMD.", "No lower state came from starting with parallel or opposed spins."]}, "run_times": {"relaxation_and_ground_state": ["The learned potential PET-MAD, first guess at the structure, which DFT may not use (9 atoms): 20 s on 4 vCPUs (AMD EPYC).", "r²SCAN single point, 7 runs (9 atoms): from 10 s (320 k-points, light settings) to 17 s (320 k-points, spin-polarised, light settings) on 4 vCPUs (AMD EPYC), summing to 1.7 min.", "r²SCAN single point, 5 runs (spin-polarised, light settings): from 10 s to 17 s (both of those: 9 atoms, 320 k-points) on 16 vCPUs (AMD EPYC), summing to 62 s.", "r²SCAN relaxation (9 atoms, 320 k-points, 5 steps): 17 s on 4 vCPUs (AMD EPYC).", "r²SCAN relaxation (9 atoms, 648 k-points, 5 steps): 10 s on 16 vCPUs (AMD EPYC).", "r²SCAN single point with band energies (9 atoms, 320 k-points, bands at 159 k-points): 27 s on 4 vCPUs (AMD EPYC).", "Together these used 30 vCPU-minutes."]}}